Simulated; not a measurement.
{"formula": "CaMg14ZnO16", "space_group": "P4/mmm", "property": "refractive index and optical absorption", "method": {"name": "r²SCAN by independent particles, moved to HSE06's gap, without excitons, local fields, phonons or spin–orbit coupling", "program": "dft", "known_error": "In our tests on 54 crystals with direct gaps over 1.2 eV, it missed the refractive index measured below the gap by 3% on average, while Abbe numbers were about a quarter too high, and absorption near the edge was often only half the measured."}, "notes": ["The remaining notes are on the crystal's structure and ground state.", "The gap in r²SCAN is typically 20 to 30% too narrow, by our tests."], "structure": {"cell": {"a": 8.498, "c": 4.274}, "sites": [["Ca", "1a", 0, 0, 0], ["Mg", "2f", 0, 0.5, 0], ["Mg", "4j", 0.2535, 0.2535, 0], ["Mg", "4m", 0.256, 0, 0.5], ["Mg", "4o", 0.2509, 0.5, 0.5], ["Zn", "1c", 0.5, 0.5, 0], ["O", "1b", 0, 0, 0.5], ["O", "1d", 0.5, 0.5, 0.5], ["O", "2e", 0, 0.5, 0.5], ["O", "4k", 0.2505, 0.2505, 0.5], ["O", "4l", 0.2636, 0, 0], ["O", "4n", 0.2497, 0.5, 0]], "relaxed_in": "r²SCAN", "starting_structure": "a calculated one from the Materials Project"}, "values": {"refractive_index_at_long_wavelengths": 1.72, "electronic_permittivity": 2.97, "refractive_index_at_589_nm": 1.74, "refractive_index_at_589_nm_by_polarisation": {"across c": 1.74, "along c": 1.75}, "birefringence_at_long_wavelengths": 0.008, "birefringence_at_589_nm": 0.008, "abbe_number": 60, "onset_of_direct_absorption_at_1_per_μm_eV": 6.08, "onset_above_band_gap_eV": 0.5, "onset_of_direct_absorption_at_10_per_μm_eV": 6.61, "direct_absorption_at_589_nm_per_μm": 0, "efficiency_of_an_ideal_solar_cell_0.5_μm_thick_by_direct_absorption_percent": 0.0}, "ground_state": {"method": "r²SCAN", "program": "dft", "energy_above_hull_meV_per_atom": 42, "magnetic_order": "none"}, "notes_on_the_results": {"notes": ["Every transition is moved up by 0.97 eV, which makes the least direct gap 5.88 eV, as in HSE06. The band gap in HSE06 is 5.58 eV, and without phonons nothing is absorbed between the two. The calculated cell is nearly 16 copies of a smaller one, whose bands it folds together, so the least direct gap here may be an indirect gap of that smaller cell.", "The transition across r²SCAN's least direct gap, at Γ in this cell's folded zone, is allowed: its Kane energy 2|p|²/m is 1.24 eV, as a mean over polarisations (0.00 across c and 3.7 along c).", "Some polarisation reaches 1 per μm at 5.92 eV, and at 6.10 eV all of them do, a spread of 0.18 eV. By axis, it is first reached at 6.10 eV across c and 5.92 eV along c.", "Up to 13 eV, the mean ε₂, smoothed by 0.1 eV, has a peak of 4.4 at 10.4 eV.", "The onsets share the error of HSE06's gap. In our tests on crystals other than halides to which it gave 4 to 6 eV, HSE06 missed 14 measured band gaps by 0.4 eV on average, nearly always too narrow, and 28 edges of absorption by as much, either way."]}, "run_times": {"this_property": ["HSE06 single point with band energies (32 atoms, 45 k-points, bands at 5 k-points): 26 s on 16 vCPUs (AMD EPYC).", "r²SCAN single point with independent-particle optics (32 atoms, 72 k-points, 36-point k-mesh for the optics, 211 bands, k·p interpolation between the k-points): 1.9 min on 4 vCPUs (AMD EPYC).", "r²SCAN single point with independent-particle optics (32 atoms, 72 k-points, 1 k-point for the optics, 57 empty bands): 30 s on 4 vCPUs (AMD EPYC).", "Together these used 17 vCPU-minutes."]}}